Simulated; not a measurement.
{"property": "core-level binding energies and their shifts (XPS)", "surface": "TiN(111), with a full layer of O in the places of the next N, and H on one O in three", "species": "OH (hydroxyl radical), after a reaction on the surface. It is split into O (bonded to the surface's Ti) and H2O (with OH from the slab, with no bond to the surface). Within the adsorbate 1 O–H bond opened. Within the slab 3 Ti–O bonds opened.", "structure_from": "r²SCAN+rVV10 in our DFT code relaxed it, after a search with a learned potential. That search was for the whole adsorbate and met this product on the way, so other products may lie lower, and the barrier to it wasn't calculated. In that functional it lies at -3.80 eV from the clean slab and the free adsorbate.", "series": ["Core levels of the products of the adsorption of OHx on TiN(111), with a full layer of O in the places of the next N, and H on one O in three, changing the number of H", "Core levels of the products of the adsorption of the radicals CH3, NH2, OH and F on TiN(111), with a full layer of O in the places of the next N, and H on one O in three, changing the element", "Core levels of the products of the adsorption of OH on the metals, nitrides and oxides that meet in selective deposition, changing the surface", "Core levels of the products of the adsorption of OH on TiN(111), changing how the surface is ended"], "slab": "The slab was cut from the bulk crystal, with 7 atomic layers, of which 4 are Ti. The lowest 3 are held at the bulk's places. A held layer of O covers its back. Here its cell has 48 Ti, 36 N, 25 O and 5 H in all, on 0.93 nm², which makes 1.08 of the added species per nm². The full, ordered layer is an idealised ending.", "definition": "A binding energy is the energy that takes one electron out of that atom's core shell, with the other electrons relaxed and the nuclei held, as in the main line of an X-ray photoelectron spectrum (XPS). It counts from the Fermi level. For a shift from a gas, the clean face's work function is added. A shift is this line less the other, so that a positive one is a higher binding energy. Its initial-state part is the change in the depth of the shell's Kohn–Sham level without a hole, and its final-state part is the rest, which is negative where the hole is better screened. Satellites, multiplets and vibrations are left out.", "method": "Plane-wave PAW DFT in VASP 6.6.1, in r²SCAN, RPBE and PBEsol, all on that one structure, with a cutoff of 450 eV, real-space projectors, Gaussian smearing of 0.15 eV, a shifted 3×3 mesh, and the Coulomb kernel cut off across the vacuum. The PAW files are Ti_sv, N_GW, O and H. Each energy is the difference of two self-consistent total energies, with and without the hole (ΔSCF). The hole is spherical and has no spin, and the rest of the core is frozen. The runs have no spin. The electron goes to the Fermi level. Our own classical correction, for a charge and its mirror image with the calculated dipole, takes out the repulsion of the hole's periodic images. Charges are Bader's, from critic2, and count the hole's own. They're only a rough guide to a shift, since a hole makes its atom's basin swell, and the border between two atoms of one element moves easily. So a species' gain of Bader electrons overstates what the hole draws from the slab, most of all where its atom is bonded to the surface. A bond here is a distance within about 0.4 Å of the sum of two covalent radii.", "scale": "The calculation gives only differences, so each functional is made to match one measured line of each element, which no shift depends on: O 1s at 539.9 eV in H2O gas (as given by Ozaki et al., 2016); Ti 2p3/2 at 453.8 eV from the Fermi level in titanium (as given by the X-Ray Data Booklet); N 1s at 405.52 eV in NH3 gas (as given by Jana and Herbert, 2023).", "known_errors": "Our lab check was on faces of metals, clean and with atoms or small molecules. r²SCAN missed 19 measured shifts of the substrate's own top atoms by 0.07 eV on average, or 20% of their mean size (RPBE by 0.06 eV and PBEsol by 0.06 eV), and by 0.1 at most, and had the right sign in 15 of the 15 of 0.2 eV or more. It missed 34 binding energies by 0.20 eV on average, or 0.05% (RPBE by 0.26 eV and PBEsol by 0.27 eV), and by 0.7 at most. In a change of those from one species or surface to another it missed by 0.29 eV, or 23% of the changes' mean size. That met our own marks. It had no case like this one, with such a species on this sort of substrate, so these values' errors may be larger. The scale of Ti is set in a metallic crystal, and carries over to other materials less well. On such scales r²SCAN's binding energies of gases were off from measurements by -0.1 to +0.1 eV for Sn, -1.2 to -0.3 eV for Ti, -1.1 to -0.3 eV for Cr, +0.3 to +0.4 eV for Fe and +0.2 to +0.9 eV for Co (at most 0.3%), and no other element was tested. A distance between such a line and another element's has that error too, and shifts between like compounds should be surer. On the molecules by which we chose the PAW files, r²SCAN's shifts differed on average from those of all-electron PySCF, whose whole core relaxes, by 0.03 eV for O (2%; 8 molecules; 0.05 eV in the final-state part alone), 0.09 eV for Ti (3%; 3 molecules; 0.10 eV in the final-state part alone) and 0.04 eV for N (1%; 8 molecules; 0.02 eV in the final-state part alone). In tests on Al, Cu or Ru, a line moved by 0.02 eV on average and 0.07 at most with the holes twice as far apart, at the same coverage (6 holes, in PBEsol); by 0.01 eV on average and 0.02 at most with a finer k-mesh (6 holes, in PBEsol); by 0.04 eV on average and 0.14 at most with a cutoff of 600 eV and exact projectors (6 holes, in r²SCAN). At the top of a tall species the holes' distance moved one by 0.11 eV. No thicker slab of a metal was tested. No shift of a surface species from a free molecule was checked against measurements, and such a one also has the error of the face's vacuum level. The lines are for this coverage, and include the field of the species in the other cells. In three PBEsol tests outside metals, a quarter of the coverage moved a line by 0.14 to 0.37 eV, or 14 to 27% of the species' change to the vacuum level. A line also depends on its structure: bonds 0.02 Å shorter moved one molecule's Hf 4f by 0.22 eV.", "substrate": {"about": "Its own lines are of a hole in a supercell of 128 atoms of the bulk crystal, at the slab's calculated lattice. The scales' crystals have lattices of their own, so even a pure metal's line can differ a little from the one that sets its scale.", "binding_energy_eV": {"Ti 2p3/2": {"r²SCAN": 454.73, "RPBE": 454.75, "PBEsol": 454.76}, "N 1s": {"r²SCAN": 397.22, "RPBE": 397.22, "PBEsol": 397.43}}, "clean_face's_work_function_eV": {"r²SCAN": 3.48, "RPBE": 3.35, "PBEsol": 3.56}, "work_function_with_the_species_in_r²SCAN_eV": 4.32}, "lines": [{"line": "O 1s", "atom": "O1", "which_is": "O, bonded to 3 Ti of the surface", "atoms_like_it_with_itself": 1, "bond_lengths_ang": {"surface Ti": [1.96, 1.96, 1.97]}, "height_over_the_clean_face's_outermost_heavy_atom_ang": -0.1, "binding_energy_eV": {"r²SCAN": 530.08, "RPBE": 529.97, "PBEsol": 530.16}, "shifts": [{"from": "free H2O's O bonded to 2 H", "eV": {"r²SCAN": -6.34, "RPBE": -6.58, "PBEsol": -6.19}, "initial-state_part_in_r²SCAN_eV": -0.62, "final-state_part_in_r²SCAN_eV": -5.72}], "in_r²SCAN": {"bader_charge_without_and_with_the_hole_e": [-1.19, -0.79], "species'_gain_of_bader_electrons_with_the_hole": 0.6, "correction_for_the_hole's_images_already_included_eV": 0.0}}, {"line": "Ti 2p3/2", "atom": "Ti2", "which_is": "surface Ti bonded to 2 O and 3 N, and to O of the species", "atoms_like_it_with_itself": 3, "bond_lengths_ang": {"O": [1.96, 1.96], "N": [2.12, 2.13, 2.14], "species O": [1.96]}, "height_over_the_clean_face's_outermost_heavy_atom_ang": -1.1, "binding_energy_eV": {"r²SCAN": 455.36, "RPBE": 455.32, "PBEsol": 455.3}, "shifts": [{"from": "the substrate's own line", "eV": {"r²SCAN": 0.64, "RPBE": 0.57, "PBEsol": 0.55}, "initial-state_part_in_r²SCAN_eV": 0.76, "final-state_part_in_r²SCAN_eV": -0.12}], "in_r²SCAN": {"bader_charge_without_and_with_the_hole_e": [2.04, 1.66], "correction_for_the_hole's_images_already_included_eV": 0.0}}, {"line": "O 1s", "atom": "O3", "which_is": "surface O bonded to 2 H", "atoms_like_it_with_itself": 1, "bond_lengths_ang": {"H": [0.97, 0.97]}, "hydrogen_bonds": ["donated to O, 2.18 Å from the H", "donated to O, 2.13 Å from the H", "accepted from O, 1.67 Å from the H"], "height_over_the_clean_face's_outermost_heavy_atom_ang": 2.1, "binding_energy_eV": {"r²SCAN": 533.66, "RPBE": 533.58, "PBEsol": 533.5}, "in_r²SCAN": {"bader_charge_without_and_with_the_hole_e": [-1.27, null], "correction_for_the_hole's_images_already_included_eV": -0.15}}], "agreement_of_the_functionals": {"shifts_whose_sign_they_agree_on": 2, "shifts_whose_sign_they_disagree_on": 0, "their_mean_span": "0.24 eV, or 7% of the shifts' mean size"}, "clean_face's_top_atoms'_binding_energies_in_r²SCAN_eV": ["O bonded to H and 3 Ti, 0.0 Å deep: 532.67", "Ti bonded to 3 O and 3 N, 1.1 Å deep: 455.04", "O bonded to 3 Ti, 0.1 Å deep: 530.14", "Ti bonded to 6 N, 3.6 Å deep: 454.60"], "structure": {"about": "In Å, with z along the outward normal. The atoms with lines are numbered, and the rest of the species and the slab's nearest atoms follow.", "cell_ang": [[10.347, 0.0, 0.0], [-5.174, 8.961, 0.0], [0.0, 0.0, 22.0]], "atoms": ["O1 0.00 0.00 0.00", "Ti2 0.87 -1.49 -0.93", "O3 3.72 0.02 2.27", "H 3.21 -0.74 1.97", "H 3.20 0.76 1.92", "H 4.86 0.01 1.06", "Ti -1.73 0.01 -0.92", "O 2.58 -1.49 0.03", "O 0.00 -2.98 0.01", "Ti 0.87 1.51 -0.93", "N 1.72 -2.98 -2.18", "N 1.71 0.01 -2.19", "N -0.86 -1.48 -2.19", "O 5.17 0.00 0.10", "N -0.86 1.49 -2.19", "O 2.58 1.49 0.03", "Ti -1.69 -2.91 -1.00", "Ti 3.39 0.01 -1.05", "Ti 3.48 -2.91 -1.00", "Ti 0.78 -4.47 -1.01", "O 0.00 2.99 0.01", "O -2.59 -1.49 0.01", "O -2.59 1.49 0.01", "Ti 0.00 0.01 -3.40", "Ti 2.58 -1.49 -3.43", "Ti 0.00 -2.99 -3.42", "Ti -1.69 2.93 -1.01"]}, "run_times": ["the ground state of a slab in VASP, in PBEsol and then RPBE and then r²SCAN (114 atoms): 2,851 s on 16 vCPUs (Intel Xeon).", "a core hole of a slab in VASP, in PBEsol and then RPBE and then r²SCAN, 3 runs (114 atoms): 2,195 to 2,954 s each on 16 vCPUs (AMD EPYC, Intel Xeon)."]}